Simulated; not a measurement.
{"formula": "CaYPd2", "space_group": "P4/mmm", "property": "electric field gradients and quadrupole couplings", "method": {"name": "r²SCAN", "program": "our DFT code", "known_error": "In our tests on 74 crystals, 83 quadrupole couplings of various elements lay typically 10% from the measured ones, and within 25% four times in five, though small ones can be far off."}, "notes": ["The gradients are for atoms at rest. Vzz is the tensor's principal value of largest size. A coupling is the size of eQVzz/h, for the isotope's tabulated quadrupole moment Q (Stone, IAEA, INDC(NDS)-0833, 2021).", "The gradient at Pd is what is left of large parts that cancel. In our repeats of gradients over 0.3 × 10²¹ V/m² that passed our other checks, our DFT code's and VASP's sizes differed by over a quarter at 3 of 36 sites of Pd and 12 of 55 of Pt."], "caution": "Some of these results are doubtful; see the notes after them.", "values": {"sites": {"Ca": {"Vzz_1e21_V_per_m2": 0.24, "asymmetry": 0.0, "Vzz_axis": "along c", "isotope": "43Ca", "quadrupole_coupling_size_MHz": 0.235, "highest_NQR_line_MHz": 0.05}, "Y": {"Vzz_1e21_V_per_m2": -0.63, "asymmetry": 0.0}, "Pd": {"Vzz_1e21_V_per_m2": -1.58, "asymmetry": 0.1, "isotope": "105Pd", "quadrupole_coupling_size_MHz": 25.2, "highest_NQR_line_MHz": 7.54}}}, "structure": {"cell": {"a": 4.948, "c": 3.481}, "sites": [["Ca", "1a", 0, 0, 0], ["Y", "1c", 0.5, 0.5, 0], ["Pd", "2e", 0, 0.5, 0.5]], "relaxed_in": "r²SCAN", "starting_structure": "a calculated one from the Alexandria database"}, "ground_state": {"method": "r²SCAN", "program": "our DFT code", "energy_above_hull_meV_per_atom": 26, "magnetic_order": "none"}, "notes_on_the_results": {"notes": ["At Y and Pd, a coarser mesh of k-points may change the gradient by up to a quarter, or by 0.04 × 10²¹ V/m² where it is small.", "The remaining notes are on the crystal's structure and ground state.", "The crystal lies 26 meV per atom above another structure of this formula, one from Alexandria in space group P4/mmm too but with its atoms arranged differently."]}, "run_times": {"this_property": ["Our DFT code, r²SCAN single point with electric field gradients (4 atoms, 11,264 k-points): 10 s on 16 vCPUs (AMD EPYC).", "Our DFT code, r²SCAN single point with electric field gradients (4 atoms, 4,608 k-points): 44 s on 4 vCPUs (Intel Xeon).", "Together these used 5.6 vCPU-minutes."]}}